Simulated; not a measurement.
{"formula": "YInSn2Br8", "space_group": "P2/m", "property": "band gap", "method": {"name": "HSE06, without phonons or spin–orbit coupling, but for the values that name the coupling", "program": "dft", "known_error": "In our tests on 31 oxides and halides of Zn, Cd, Ga, In, Ge, Sn or Sb, HSE06's gap was nearly always narrower than the measured one, by 0.55 eV on average."}, "notes": ["HSE06's band edges were sought on its k-mesh, at points where the ground state's bands lie at or near their edges, and where its own levels pointed to a narrower gap. So a place that symmetry doesn't fix is usually taken from those bands, and is only rough.", "The change that spin–orbit coupling makes to the gap is from HSE06 made self-consistent with it.", "Coordinates of k are in the reciprocal axes of the conventional cell."], "structure": {"cell": {"a": 6.69, "b": 8.881, "c": 7.076, "beta": 91.15}, "sites": [["Y", "1a", 0, 0, 0], ["In", "1b", 0, 0.5, 0], ["Sn", "2l", 0.5, 0.2516, 0.5], ["Br", "2m", 0.226, 0, 0.6695], ["Br", "2n", 0.2628, 0.5, 0.6288], ["Br", "4o", 0.2541, 0.2227, 0.147]], "relaxed_in": "r²SCAN+rVV10", "starting_structure": "a calculated one from the Alexandria database"}, "values": {"band_gap_eV": 2.43, "gap_type": "indirect", "valence_top_at": "near k = (0.12, 0.5, −0.12)", "conduction_bottom_at": "near k = (0.25, 0, 0)", "least_direct_gap_eV": 2.72, "least_direct_gap_at": "zone-boundary point k = (0, 0.5, 0)", "band_gap_with_spin_orbit_eV": 2.37, "least_direct_gap_with_spin_orbit_eV": 2.65}, "ground_state": {"method": "r²SCAN+rVV10", "program": "dft", "energy_above_hull_meV_per_atom": 66, "band_gap_eV": 1.98, "band_gap_with_spin_orbit_eV": 1.92, "magnetic_order": "none"}, "run_times": {"this_property": ["HSE06 single point with band energies, 2 runs (12 atoms): 11 s (8 k-points, bands at 3 k-points) and 15 s (24 k-points, bands at 7 k-points) on 16 vCPUs (Intel Xeon).", "HSE06+SOC single point with band energies (12 atoms, 8 k-points, bands at 3 k-points): 51 s on 16 vCPUs (Intel Xeon).", "Together these used 21 vCPU-minutes."]}}